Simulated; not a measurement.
{"formula": "Tl4CdI6", "space_group": "P4/mnc", "property": "the band gap in the modified Becke–Johnson potential, a semilocal stand-in for a hybrid", "method": {"name": "the mBJ potential, starting from the crystal as relaxed in r²SCAN+rVV10", "program": "VASP 6.6.1", "run_in": "mBJ", "in_general": "Tran and Blaha's potential (2009) is made for gaps. It is self-consistent on the ground state's structure and magnetic order, without spin–orbit coupling. In our tests against measured gaps, it erred by 0.2 eV without bias for 29 common s–p semiconductors, where r²SCAN was 0.55 too low. mBJ averaged 0.7 too low for wide-gap insulators, 0.4 for empty d shells and 1.3 for copper(I). Open d shells can be far off. VASP gives the potential and its levels, and our own scripts find the band edges.", "caveats": ["The authors of mBJ fitted its two parameters to the measured band gaps of 23 solids, and this crystal may have been among them."]}, "values": {"band_gap_in_mBJ_in_eV": 2.67, "excess_of_the_least_direct_gap_over_the_band_gap_in_mBJ_in_eV": 0}, "structure": {"cell": {"a": 9.102, "c": 9.706}, "sites": [["Tl", "8g", 0.1457, 0.6457, 0.25], ["Cd", "2a", 0, 0, 0], ["I", "4e", 0, 0, 0.2933], ["I", "8h", 0.1417, 0.3122, 0]], "relaxed_in": "r²SCAN+rVV10", "starting_structure": "a measured one from the Crystallography Open Database"}, "notes_on_the_results": {"notes": ["Band gap in mBJ, by VASP, on the structure that r²SCAN+rVV10 gave: 2.67 eV, direct, at Γ.", "The potential's strength c, which follows from the cell's mean of |∇ρ|/ρ, is 1.25. Becke and Johnson's own potential has c = 1.", "Band gap in r²SCAN+rVV10 itself, by our DFT code in the ground state: 2.32 eV, direct, at Γ."]}, "run_times": {"this_calculation": ["VASP, mBJ ground state and band-edge search (22 atoms, 3×3×3 k-mesh): 14 min on 16 vCPUs (Intel Xeon)."]}}